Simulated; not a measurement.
{"formula": "Ba3YMg4", "space_group": "P4/mmm", "property": "Bader charges", "method": {"name": "r²SCAN, with Bader's analysis of the density", "program": "our DFT code", "known_error": "In our tests on over 100 crystals, our DFT code's and VASP's mean charges of an element differed by 0.01 e in the median, and by about 0.3 e at most, in perchlorates, where our DFT code's match a calculation with all the electrons."}, "notes": ["A Bader charge is not an oxidation state: in a salt it's usually smaller, and in an alloy it also counts how the atoms share the space.", "Our own script averages the atoms' charges, and gives any maximum of the density on a bond between two like atoms of a non-metal or metalloid to those atoms.", "Electrons between the atoms, as in an electride, count as an atom's unless the density has a maximum there."], "caution": "The crystal's structure or ground state is in some doubt; see the notes after the results.", "structure": {"cell": {"a": 4.142, "c": 17.53}, "sites": [["Ba", "1a", 0, 0, 0], ["Ba", "2g", 0, 0, 0.2681], ["Y", "1b", 0, 0, 0.5], ["Mg", "2h", 0.5, 0.5, 0.1329], ["Mg", "2h", 0.5, 0.5, 0.4063]], "relaxed_in": "r²SCAN", "starting_structure": "a calculated one from the Alexandria database"}, "values": {"mean_charges_e": {"Ba": 0.87, "Y": 0.89, "Mg": -0.88}, "mean_basin_volumes_Å3": {"Ba": 35.7, "Y": 27.5, "Mg": 41.5}}, "ground_state": {"method": "r²SCAN", "program": "our DFT code", "energy_above_hull_meV_per_atom": 42, "magnetic_order": "ferromagnetic", "kind_of_order_is_decided_in_this_method": false}, "notes_on_the_results": {"notes": ["The remaining notes are on the crystal's structure and ground state.", "The magnetic order is undecided, since a rougher run with opposed spins, which are slight within the atomic spheres, ended near or below parallel spins and wasn't followed up. DFT often gives a metal weak moments that the real one lacks, so this one's may not be real."]}, "run_times": {"this_property": ["Our DFT code, r²SCAN single point with Bader charges (8 atoms, 288 k-points, spin-polarised): 78 s on 4 vCPUs (AMD EPYC)."]}}